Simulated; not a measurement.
{"step": "NO* → N* + O*", "face": "Rh(100)", "about": "Part of a network of reactions for the thermal atomic layer deposition of Rh on itself. The slab was cut from the crystal at rev-vdW-DF2's lattice (a = 3.811 Å), and is 7.6 Å thick, with its lowest 60% of atoms held. In rev-vdW-DF2 its surface energy is 14% above that of the lowest face that was tried, (111). In rev-vdW-DF2's tests of this slab with Cl, CO and an adatom, a finer k-mesh than the energies' moved an energy of adsorption by up to 0.01 eV (0.6%), a wider cell (where the site was the same) by 0.007 eV (0.4%), and more held layers by 0.02 eV (1.1%), where the percentages are of those energies' mean size.", "method": "Plane-wave PAW DFT in our DFT code. rev-vdW-DF2 made the structures and vibrations, from starts that learned potentials proposed, and r²SCAN+rVV10, optB88-vdW and RPBE are single points on those structures. optB88-vdW is close kin to rev-vdW-DF2, so their agreement shows little, and RPBE has no dispersion, so it binds large fragments too weakly. A star marks what is adsorbed. Each fragment is alone in its cell on a clean face, where a film that grows is crowded and rough. Energies are electronic, with no zero-point energy unless they say so. The slab is Rh80, with its lowest 48 atoms held, in a cell of 1.16 nm² by 22.5 Å, with a dipole correction. Its k-mesh is 2×2 shifted for structures and 3×3 for energies, which are extrapolated from a Gaussian smearing of 0.2 eV. Each energy had a search for lower electronic states. rev-vdW-DF2's also tested for a magnet, and the other methods have spin only where it found one. Wavenumbers are with the slab held still, so by the reduced mass the stretch of a bond to one of its atoms is too low, by up to about half where that atom is much the lighter. Reactants and products are each at their lowest found, and apart, from runs that aren't among those timed here. Atoms count as bonded within 1.22 times the sum of their covalent radii plus 0.1 Å, and hollows of different stacking aren't told apart.", "search": "The learned potential PET-MAD began 18 scans and 40 guesses with the bonds half made, and refined the lowest, which it also tried at 24 other places. Another learned potential climbed from 32 copies of the lowest tops. DFT tried 1 of the lowest paths, and a lower one may exist. Moves between sites and conformers are taken to be faster than the step. One calculator jumped between all these structures, which is the likely cause of any warning on its trajectory's energy.", "known_errors": ["Against 15 barriers of small molecules on Ru, Rh, Ir and NiAl, derived from measurements (three are those of functionals that match molecular beams, one of them RPBE), the mean absolute error was 0.41 eV (46% of the mean size) in rev-vdW-DF2, 0.50 (55%) in r²SCAN+rVV10, 0.35 (39%) in optB88-vdW and 0.16 (18%) in RPBE. On average rev-vdW-DF2 put the 7 from the gas 0.56 eV (77%) too low, the 5 splittings on the surface 0.29 eV (31%) too low and the 3 recombinations 0.28 eV (22%) too high. In rev-vdW-DF2, 29 differences between them of over 0.2 eV (0.87 on average) were 58% off, and 86% had the right sign. So rev-vdW-DF2 missed our pass mark (0.2 eV and 25%, with differences under 50% off and 85% right in sign). RPBE met it. Trends between faces are barely tested. No measured case had a halogen, a precursor or a large ligand, or was on Mo or a silicide.", "A random 162 steps were searched again on PET-MAD alone, about three times as hard and from another seed. In rev-vdW-DF2 its top was over 0.1 eV lower (about 14% of a typical barrier) in 24, and that much higher in 11. Only 10 of the lower ones were converged saddles that lead to the products, and those were at most 0.5 eV lower.", "As a test of the program alone, VASP made r²SCAN+rVV10 single points on the same structures for 1099 steps of smaller fragments without spin. Its barriers differed from our DFT code's by a mean 0.004 eV (0.6% of their mean size), and by at most 0.03."], "outcome": "The top is a saddle that was converged on DFT's forces, with a negative curvature along its mode. DFT relaxations from its two sides gave the structures before and after it. Those could stop at 0.05 eV/Å, so either may be a shelf and no true minimum.", "top_above_the_reactants_eV": {"rev-vdW-DF2": 0.48, "r²SCAN+rVV10": 0.45, "optB88-vdW": 0.45, "RPBE": 0.75, "range": "0.30 eV, 56% of their mean size (0.03 eV without RPBE)"}, "reaction_energy_eV": {"rev-vdW-DF2": -0.97, "r²SCAN+rVV10": -1.17, "optB88-vdW": -0.95, "RPBE": -0.58, "range": "0.59 eV, 64% of their mean size (0.22 eV without RPBE)", "signs": "agree"}, "rates": {"about": "By transition-state theory, at kT/h over the highest in free energy of the top and the two sides, with no tunnelling, diffusion or count of equivalent paths. Where two fragments meet, a constant is per site, and is to be multiplied by both coverages. The adsorbate's atoms vibrate harmonically on a rigid slab, with imaginary modes and those under 50 cm⁻¹ raised to that, which understates the entropy of what is loosely bound.", "°C": [200, 300, 400], "forward": {"rev-vdW-DF2_zero_point_change_to_the_top_eV": -0.05, "rev-vdW-DF2_prefactor_over_the_top_at_300_°C_per_s": "1.2e+12", "log10_rate_constant_per_s": {"rev-vdW-DF2": [7.5, 8.3, 8.9], "r²SCAN+rVV10": [7.8, 8.6, 9.1], "optB88-vdW": [7.8, 8.6, 9.1], "RPBE": [4.6, 5.9, 6.9], "range": [3.2, 2.7, 2.2], "range_without_RPBE": [0.3, 0.3, 0.2]}}, "backward": {"rev-vdW-DF2_zero_point_change_to_the_top_eV": 0.02, "rev-vdW-DF2_prefactor_over_the_top_at_300_°C_per_s": "1.9e+12", "log10_rate_constant_per_s": {"rev-vdW-DF2": [-3.3, -0.6, 1.3], "r²SCAN+rVV10": [-5.2, -2.2, -0.1], "optB88-vdW": [-2.9, -0.2, 1.6], "RPBE": [-2.1, 0.4, 2.1], "range": [3.1, 2.6, 2.2], "range_without_RPBE": [2.3, 2.0, 1.7]}}}, "in_rev-vdW-DF2": {"apart": {"NO*": "N to 2 Rh", "N*": "N to 4 Rh", "O*": "O to 4 Rh"}, "along_the_path": {"before": {"eV_against_the_top_on_the_structures_mesh": -0.36, "parting_N1–O2_Å": 1.32, "bonded": "N to 2 Rh; O to 2 Rh"}, "top": {"eV_against_the_top_on_the_structures_mesh": 0.0, "parting_N1–O2_Å": 1.74, "bonded": "N to 2 Rh; O to 2 Rh"}, "after": {"eV_against_the_top_on_the_structures_mesh": -0.76, "parting_N1–O2_Å": 3.09, "bonded": "N to 2 Rh; O to 2 Rh"}}, "at_the_top": {"bonds_to_the_slab_Å": {"N1–Rh(s)": [1.87, 1.87], "O2–Rh(s)": [1.98, 1.98]}, "bader_charge_e": -0.99, "bader_charges_e": {"N1": -0.4, "O2": -0.59}, "work_function_eV": {"clean": 5.37, "with_it": 5.58}, "d_band_centre_of_the_bonded_atoms_when_clean_eV": -1.69, "largest_move_of_a_slab_atom_Å": 0.15, "wavenumbers_cm-1": "443i 270 381 447 497 519", "structure_Å": "N1 0.00 0.00 1.31; O2 0.00 1.74 1.42; Rh(s) 1.38 -0.49 0.15; Rh(s) -1.38 -0.49 0.15; Rh(s) 1.39 2.23 0.09; Rh(s) -1.39 2.23 0.09"}}, "run_times": ["a search for a fragment's poses with the learned potential PET-MAD (82 atoms): 155 s on 16 vCPUs (AMD EPYC).", "a search for a step's saddles with the learned potential PET-MAD (82 atoms): 1,387 s on 16 vCPUs (Intel Xeon).", "rev-vdW-DF2 search for a saddle and its ends in our DFT code, with the learned potential PET-MAD choosing the steps (82 atoms): 353 s on 16 vCPUs (AMD EPYC).", "rev-vdW-DF2 relaxation of a slab in our DFT code (80 atoms): 67 s on 16 vCPUs (Intel Xeon).", "rev-vdW-DF2 single point on a slab in our DFT code, with a search for lower electronic states, 3 runs (80 to 82 atoms): 26 to 531 s each on 16 vCPUs (AMD EPYC, Intel Xeon).", "r²SCAN+rVV10 single point on a slab in our DFT code, with a search for lower electronic states, 2 runs (80 to 82 atoms): 263 to 309 s each on 16 vCPUs (Intel Xeon).", "optB88-vdW single point on a slab in our DFT code, with a search for lower electronic states, 2 runs (80 to 82 atoms): 56 to 98 s each on 16 vCPUs (AMD EPYC, Intel Xeon).", "RPBE single point on a slab in our DFT code, with a search for lower electronic states, 2 runs (80 to 82 atoms): 41 to 118 s each on 16 vCPUs (Intel Xeon).", "searches for saddles and their ends with a learned potential, and not DFT (82 atoms): 9 s on one shared H100.", "rev-vdW-DF2 force constants of an adsorbate by finite differences in our DFT code (82 atoms): 266 s on 16 vCPUs (Intel Xeon)."]}